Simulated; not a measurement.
{"formula": "Tb2Ti2O5S2", "space_group": "I4/mmm", "property": "point defect", "of": {"defect": "interstitial H"}, "method": {"name": "HSE06 supercell at one k-point, with the atoms held where r²SCAN left them after a search in PBEsol, and corrected for its size", "program": "VASP 6.6.1, with our DFT code for the band gap and the permittivities, and pydefect 0.10.1 for the correction", "known_error": "Hydrogen's levels were 0.09 eV from measured ones on average in eight semiconductors."}, "notes": ["Charges from +1 to −1 were calculated, in a supercell of 99 atoms whose images lie 11.3 Å apart. There, at one mean-value k-point, away from Γ, VASP relaxed twelve defect structures with PBEsol, and then, with r²SCAN, the best at each charge that the defect held. A relaxation stops, often at its first step in the second functional, once it is predicted to gain under 4 meV more in the first or 8 meV in the second, and that gain is counted. One that runs out of steps may have up to 50 meV left. The size correction (after Kumagai and Oba) uses a static permittivity of 24 to 42 by axis.", "Only its likeliest places were calculated, so a lower one may have been missed. Only the nearest neighbours are listed, so longer bonds may be left out.", "A shallow level's depth isn't the hybrid's own, since the model takes its mass and permittivity from the study in r²SCAN.", "The remaining notes are on the crystal's structure and ground state.", "Tb is calculated as trivalent, with its 4f electrons held in the core, so their moment and levels are left out. Its PAW file is pslibrary's, regenerated with an added f projector that was set by agreement with VASP.", "Tb's filled 4f level can really lie above the anions' bands, and narrow the gap greatly."], "structure": {"cell": {"a": 3.778, "c": 22.951}, "sites": [["Tb", "4e", 0, 0, 0.3339], ["Ti", "4e", 0, 0, 0.0783], ["O", "2a", 0, 0, 0], ["O", "8g", 0, 0.5, 0.099], ["S", "4e", 0, 0, 0.2046]], "relaxed_in": "r²SCAN", "starting_structure": "a measured one from the Crystallography Open Database"}, "values": {"host_band_gap_eV": 1.89, "stable_charges": [1, 0], "transition_levels": [{"charges": "+1/0", "above_valence_band_eV": 1.89, "below_conduction_band_eV": 0.0, "kind": "shallow donor"}]}, "ground_state": {"method": "r²SCAN", "program": "our DFT code", "energy_above_hull_meV_per_atom": 0, "magnetic_order_without_4f_moments": "none"}, "notes_on_the_results": {"notes": ["VASP then ran HSE06 on two of the defect's structures and on the perfect cell, with the atoms held. Those are the states that were stable in r²SCAN or might become so, and the hybrid hasn't tested any other charge. The valence-band top is the perfect cell's highest level, moved by r²SCAN's step from its k-point to the true top, and the gap of 1.9 eV is HSE06's by our DFT code. The 4f electrons of Tb are held in the core, so any band edge, level or trapping that they would bring is left out.", "As the Fermi level rises through the gap, the defect's charge goes from +1 to 0. (+1/0) is shallow: no deeper state of its electron was found, and a hydrogen-like model with a calculated band mass of 0.88 free-electron masses binds it by under 0.01 eV. No negative state was found to be stable in the gap (though the crossing (+1/−1) lies only 0.01 eV inside the conduction band).", "Counting from the valence-band top, the study from r²SCAN's energies, in the same gap, has (+1/−1) at 1.75 eV.", "At a charge of +1, it has 2 S at 1.56 to 1.63 Å.", "The remaining notes are on the crystal's structure and ground state.", "At its size, the gap in r²SCAN is typically 20 to 40% too narrow, by our tests, and can be under half the real one."]}, "run_times": {"this_property": ["Our DFT code, r²SCAN single point (11 atoms, 72 k-points): 11 s on 4 vCPUs (AMD EPYC).", "Our DFT code, HSE06 single point with band energies (11 atoms, 147 k-points, bands at 1 k-point): 84 s on 16 vCPUs (AMD EPYC).", "Our DFT code, r²SCAN single point with band energies (11 atoms, 144 k-points, bands at 4 k-points): 11 s on 4 vCPUs (AMD EPYC).", "Our DFT code, r²SCAN DFPT Γ-point phonons, permittivity and Born charges with their ground state (11 atoms, 128 k-points, 512-point k-mesh for the field's response in a reduced basis, 1,536-point k-mesh for the sum of the electric susceptibility): 8.1 min on 16 vCPUs (AMD EPYC).", "pydefect, finite-size charge corrections, 17 runs: 2 to 3 s each on 4 vCPUs (AMD EPYC), summing to 40 s.", "Its runs, timed or not, include those on the perfect crystal, and the semilocal search for the defect's structures."]}}